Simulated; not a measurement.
{"formula": "AgScP2S6", "space_group": "P-31c", "property": "electric field gradients and quadrupole couplings", "method": {"name": "r²SCAN+rVV10", "program": "dft", "known_error": "In our tests on 74 crystals, 83 quadrupole couplings of various elements lay typically 10% from the measured ones, and within 25% four times in five, though small ones can be far off."}, "notes": ["The gradients are for atoms at rest. Vzz is the tensor's principal value of largest size. A coupling is the size of eQVzz/h, for the isotope's tabulated quadrupole moment Q (Stone, IAEA, INDC(NDS)-0833, 2021).", "The remaining notes are on the crystal's structure and ground state.", "r²SCAN+rVV10 puts Cu's and Ag's filled d levels too high, so such a compound's gap is typically 0.6 to 1.1 eV too narrow, and can close."], "structure": {"cell": {"a": 6.163, "c": 12.914}, "sites": [["Ag", "2c", "1/3", "2/3", 0.25], ["Sc", "2a", 0, 0, 0.25], ["P", "4f", "1/3", "2/3", 0.6644], ["S", "12i", 0.0303, 0.3383, 0.621]], "relaxed_in": "r²SCAN+rVV10", "starting_structure": "a measured one from the Crystallography Open Database"}, "values": {"sites": {"Ag": {"Vzz_1e21_V_per_m2": -1.85, "asymmetry": 0.0}, "Sc": {"Vzz_1e21_V_per_m2": -1.67, "asymmetry": 0.0, "Vzz_axis": "along c", "isotope": "45Sc", "quadrupole_coupling_size_MHz": 8.87, "highest_NQR_line_MHz": 1.9}, "P": {"Vzz_1e21_V_per_m2": -0.57, "asymmetry": 0.0}, "S": {"Vzz_1e21_V_per_m2": 17.2, "asymmetry": 0.09, "isotope": "33S", "quadrupole_coupling_size_MHz": 28.9, "highest_NQR_line_MHz": 14.5}}}, "ground_state": {"method": "r²SCAN+rVV10", "program": "dft", "energy_above_hull_meV_per_atom": 0, "magnetic_order": "none"}, "run_times": {"this_property": ["r²SCAN+rVV10 single point with electric field gradients (20 atoms, 108 k-points): 6 s on 16 vCPUs (AMD EPYC)."]}}